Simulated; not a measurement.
{"formula": "MnS", "space_group": "F-43m", "property": "the optical frequencies, with the atoms that move in each", "method": {"name": "lattice dynamics at Γ, starting from the crystal as relaxed in HSE06+D3", "program": "our DFT code", "run_in": "HSE06+D3", "as_run": ["Our DFT code calculated the vibrations at Γ by perturbation theory in HSE06+D3, for the relaxed crystal, in its magnetic order and averaged over that order's domains. The force constants come from a coarser k-mesh than usual, on which soft polar vibrations come out too soft."], "in_general": "The harmonic frequencies at the zone centre of the primitive cell are calculated in the ground state's own method and magnetic order, for a metal or an insulator. They leave out the longitudinal shift, anharmonicity and the rest of the zone, so they can't show that a crystal is stable. Against 15 or more crystals' measurements, r²SCAN's and HSE06's highest frequency was typically 2 or 3% off, more if soft. Our DFT code gives the force constants, or VASP the forces on displaced atoms, from which our own scripts take them. The scripts impose the crystal's symmetry and the acoustic sum rule, and find the modes."}, "values": {"lowest_optical_vibration_at_Γ_in_cm⁻¹": 301, "highest_vibration_at_Γ_without_the_longitudinal_shift_in_cm⁻¹": 301}, "structure": {"cell": {"a": 5.527}, "sites": [["Mn", "4a", 0, 0, 0], ["S", "4c", 0.25, 0.25, 0.25]], "relaxed_in": "HSE06+D3", "starting_structure": "a measured one from the Crystallography Open Database"}, "notes_on_the_results": {"notes": ["Our DFT code calculated the vibrations at Γ by perturbation theory in HSE06+D3, for the relaxed crystal, in its magnetic order and averaged over that order's domains. The force constants come from a coarser k-mesh than usual, on which soft polar vibrations come out too soft.", "Optical vibrations at Γ in cm⁻¹: 301 (×3). Its kinetic energy is 63% S and 37% Mn. In a polar crystal these are the transverse frequencies.", "Each element's frequency in cm⁻¹, if one of its atoms moved in every primitive cell, all in step, with the other atoms held, as a root mean square over sites and directions: Mn 183 and S 239. That leaves out the forces between an atom and its own copies, the nearest 3.9 Å away, so an atom that moved alone could be far faster. The root mean square of all the frequencies at Γ, with the three acoustic ones as zero, is 213 cm⁻¹."]}, "run_times": {"this_calculation": ["Our DFT code, HSE06+D3 DFPT Γ-point phonons with their ground state (8 atoms, 3×3×3 k-mesh, spin-polarised): 18 min on 16 vCPUs (Intel Xeon)."]}}